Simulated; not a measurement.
{"formula": "LaAuZnP2", "space_group": "P3m1", "property": "Bader charges", "method": {"name": "r²SCAN, with Bader's analysis of the density", "program": "our DFT code", "known_error": "In our tests on over 100 crystals, our DFT code's and VASP's mean charges of an element differed by 0.01 e in the median, and by about 0.3 e at most, in perchlorates, where our DFT code's match a calculation with all the electrons."}, "notes": ["Sites are numbered by element in the order of the structure's list, and are given only where an element's atoms differ by 0.05 e or more.", "A Bader charge is not an oxidation state: in a salt it's usually smaller, and in an alloy it also counts how the atoms share the space.", "Our own script averages the atoms' charges, and gives any maximum of the density on a bond between two like atoms of a non-metal or metalloid to those atoms.", "The values leave out spin–orbit coupling.", "The remaining notes are on the crystal's structure and ground state.", "The ground state's two gaps alone don't show whether spin–orbit coupling has inverted the bands."], "caution": "The crystal's structure or ground state is in some doubt; see the notes after the results.", "structure": {"cell": {"a": 4.189, "c": 6.857}, "sites": [["La", "1a", 0, 0, 0], ["Au", "1b", "1/3", "2/3", 0.3318], ["Zn", "1c", "2/3", "1/3", 0.6159], ["P", "1b", "1/3", "2/3", 0.7302], ["P", "1c", "2/3", "1/3", 0.2534]], "relaxed_in": "r²SCAN", "starting_structure": "a calculated one, made by putting other elements into a structure from the Materials Project or the Crystallography Open Database and relaxing it with the learned potential PET-OMat"}, "values": {"mean_charges_e": {"La": 1.67, "Au": -0.34, "Zn": 0.67, "P": -1.0}, "charges_of_unlike_sites_e": {"P1": -1.23, "P2": -0.78}, "mean_basin_volumes_Å3": {"La": 21.0, "Au": 22.8, "Zn": 14.5, "P": 22.9}}, "ground_state": {"method": "r²SCAN", "program": "our DFT code", "energy_above_hull_meV_per_atom": 36, "magnetic_order": "none"}, "notes_on_the_results": {"notes": ["The remaining notes are on the crystal's structure and ground state.", "In r²SCAN, a gap as narrow as this crystal's is often half the real one, or less."]}, "run_times": {"this_property": ["Our DFT code, r²SCAN single point with Bader charges (5 atoms, 972 k-points): 17 s on 4 vCPUs (AMD EPYC)."]}}